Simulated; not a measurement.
{"formula": "SrCaTi2O6", "space_group": "Pmc2_1", "property": "point defect", "of": {"defect": "Ti vacancy"}, "method": {"name": "HSE06 supercell at one k-point, with the atoms held where r²SCAN left them after a search in PBEsol, and corrected for its size", "program": "VASP 6.6.1, with our DFT code for the band gap and the permittivities, and pydefect 0.10.1 for the correction"}, "notes": ["Charges from +2 to −4 were calculated, in a supercell of 80 atoms whose images lie 10.9 Å apart. There, at one mean-value k-point, away from Γ, VASP relaxed 72 defect structures with PBEsol, and then, with r²SCAN, the best at each charge that the defect held. A relaxation stops, often at its first step in the second functional, once it is predicted to gain under 4 meV more in the first or 8 meV in the second, and that gain is counted. One that runs out of steps may have up to 50 meV left. The size correction (after Kumagai and Oba) uses a static permittivity of 70 to over 200 by axis.", "At a charge of −2 or above, the vacancy's holes can bond the anions around it in many ways. So further starting structures brought those anions together, or moved one towards the empty site. The most promising new structures, if any, were also relaxed in r²SCAN, and count where it finds them clearly lower. A still lower one isn't ruled out.", "Only the nearest neighbours are listed, so longer bonds may be left out.", "In such a compound of Ti, HSE06's gap may be too wide as well as too narrow, and the levels' depths err with it.", "The remaining notes are on the crystal's structure and ground state.", "The gap in r²SCAN is typically 20 to 30% too narrow, by our tests."], "caution": "Some of these results are doubtful; see the notes after them.", "structure": {"cell": {"a": 7.712, "b": 5.474, "c": 5.499}, "sites": [["Sr", "2a", 0, 0.2512, 0], ["Ca", "2b", 0.5, 0.2449, 0.0496], ["Ti", "4c", 0.255, 0.2541, 0.5239], ["O", "2a", 0, 0.2049, 0.5101], ["O", "2b", 0.5, 0.3168, 0.4894], ["O", "4c", 0.2286, 0.4738, 0.2286], ["O", "4c", 0.287, 0.0289, 0.783]], "relaxed_in": "r²SCAN", "starting_structure": "a calculated one from the Alexandria database"}, "values": {"host_band_gap_eV": 3.88, "stable_charges": [2, 0, -4], "transition_levels": [{"charges": "+2/0", "above_valence_band_eV": 1.34, "below_conduction_band_eV": 2.54}, {"charges": "0/-4", "above_valence_band_eV": 1.56, "below_conduction_band_eV": 2.32}]}, "ground_state": {"method": "r²SCAN", "program": "our DFT code", "energy_above_hull_meV_per_atom": 13, "magnetic_order": "none"}, "notes_on_the_results": {"notes": ["VASP then ran HSE06 on eight of the defect's structures and on the perfect cell, with the atoms held. Those are the states that were stable in r²SCAN or might become so, and the hybrid hasn't tested any other charge. The valence-band top is the perfect cell's highest level, moved by r²SCAN's step from its k-point to the true top, and the gap of 3.9 eV is HSE06's by our DFT code.", "As the Fermi level rises through the gap, the defect's charge goes from +2 to 0, then −4. (+2/0) lies 1.34 eV above the valence-band top and 2.54 eV below the conduction-band bottom. It takes more than one electron at once (negative U), and there the charge +1 lies 0.19 eV higher. (0/−4) lies 1.56 eV above the valence-band top and 2.32 eV below the conduction-band bottom. It takes more than one electron at once (negative U), and there the charge −1 lies 0.25 eV higher, −2 lies 0.66 eV higher and −3 lies 0.57 eV higher.", "Counting from the valence-band top, the study from r²SCAN's energies, in the same gap, has (+2/+1) at 1.26 eV; (+1/0) at 1.26 eV; (0/−4) at 1.43 eV.", "At a charge of −4, its 6 nearest O (at first 1.88 to 2.05 Å away) move about 0.15 Å outwards. At a charge of 0, one O atom nearby moves 1.7 Å, and then has 2 O at 1.45 to 1.48 Å. At a charge of +2, one O atom nearby moves 1.8 Å, into the empty site, and then has 2 O at 1.40 to 1.54 Å, while one other O atom moves 1.1 Å, and 4 atoms have between them formed 3 O–O bonds of 1.40 to 1.54 Å.", "At a charge of +1, HSE06 leaves a force of 1.6 eV/Å, net of any in the perfect cell, on an atom of a localised state that misses being stable by 0.19 eV, so that state might gain up to some tenths of an eV by relaxing."], "on_the_method": {"known_error": "This sort of defect wasn't checked systematically, but donors' levels deeper than 0.1 eV were 0.3 eV from measured ones on average, and anion vacancies' 0.5 eV."}}, "run_times": {"this_property": ["Our DFT code, r²SCAN single point (20 atoms, 36 k-points): 14 s on 4 vCPUs (Intel Xeon).", "Our DFT code, HSE06 single point with band energies (20 atoms, 54 k-points, bands at 1 k-point): 71 s on 16 vCPUs (Intel Xeon).", "Our DFT code, r²SCAN single point with band energies (20 atoms, 96 k-points, bands at 4 k-points): 16 s on 4 vCPUs (Intel Xeon).", "Our DFT code, r²SCAN DFPT Γ-point phonons, permittivity and Born charges with their ground state (20 atoms, 72 k-points, further k-points of its own for the field's response): 68 s on 16 vCPUs (AMD EPYC).", "Our DFT code, r²SCAN DFPT Γ-point phonons with their ground state (20 atoms, 240 k-points): 2.2 min on 16 vCPUs (AMD EPYC).", "pydefect, finite-size charge corrections, 76 runs: 2 to 5 s each on 4 vCPUs, summing to 3.0 min.", "Its runs, timed or not, include those on the perfect crystal, and the semilocal search for the defect's structures."]}}